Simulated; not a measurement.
{"formula": "MgGa6Al2", "space_group": "C2/c", "property": "relaxed structure and formation energy", "method": {"name": "r²SCAN", "program": "dft", "known_error": "On alloys and other crystals with few anions or none in our tests, it missed measured formation enthalpies by 0.05 eV per atom and volumes by 1.5% on average. Its competing phases and elements may have used any of our builds. Put on one zero, their energies agreed within 0.13 meV per atom in nine of ten, but about one magnetic run in fifty ended in another state."}, "notes": ["A learned potential took the relaxation's first steps, and DFT finished it. No distortion of lower symmetry was looked for, except any that an order of spins or orbitals brings, so the crystal may be unstable against one.", "The hull is built from a list of measured and predicted phases of these elements, in the same method. Most of those were relaxed by a learned potential and then loosely by DFT, which in a few left the potential's cell as it was.", "The states at the Fermi level are averaged over about 0.1 eV.", "A label such as Ga1 counts that element's sites, in the structure's order.", "The formation energy is relative to hcp Mg, α-Ga and fcc Al.", "Our list of phases has no other structure of this formula, so none was compared."], "structure": {"cell": {"a": 11.17, "b": 11.769, "c": 5.562, "beta": 116.19}, "sites": [["Mg", "4e", 0, 0.1497, 0.25], ["Ga", "8f", 0.0166, 0.3826, 0.5314], ["Ga", "8f", 0.1234, 0.0997, 0.8623], ["Ga", "8f", 0.2586, 0.2304, 0.2683], ["Al", "8f", 0.2071, 0.4485, 0.359]], "relaxed_in": "r²SCAN", "before_relaxation": {"source": "a calculated one from the Alexandria database", "space_group": "C2/c", "cell": {"a": 11.256, "b": 11.749, "c": 5.772, "beta": 117.01}, "sites": [["Mg", "4e", 0, 0.145, 0.25], ["Ga", "8f", 0.0104, 0.3766, 0.5346], ["Ga", "8f", 0.1253, 0.097, 0.8466], ["Ga", "8f", 0.25, 0.2307, 0.2591], ["Al", "8f", 0.1989, 0.4489, 0.3763]]}}, "values": {"formation_energy_eV_per_atom": 0.036, "energy_above_hull_meV_per_atom": 90, "cohesive_energy_eV_per_atom": 2.84, "band_gap_eV": 0.0, "states_at_fermi_level_per_eV_per_atom": 0.28, "unenhanced_sommerfeld_coefficient_mJ_per_K2_per_mol_of_atoms": 0.66, "density_g_per_cm3": 5.03, "volume_Å3_per_atom": 18.23, "magnetic_order": "none", "dimensions_of_bonding": 3, "is_polar": false, "nearest_neighbours_Å": {"Ga–Ga": 2.47, "Ga–Al": 2.56, "Mg–Ga": 3.0}, "neighbours": {"Mg": "12 Ga at 3.00 to 3.18 Å and 2 Al at 3.24 Å", "Ga1": "3 Al (1 at 2.60, 1 at 2.80 and 1 at 2.89 Å), 5 Ga at 2.62 to 3.30 Å and 1 Mg at 3.12 Å", "Ga2": "3 Ga (1 at 2.47, 1 at 2.59 and 1 at 2.67 Å), 2 Al at 2.56 and 2.73 Å and 3 Mg (1 at 3.09, 1 at 3.11 and 1 at 3.18 Å)", "Ga3": "6 Ga (5 at 2.59 to 2.94 and 1 at 3.30 Å), 2 Al at 2.73 and 2.86 Å and 2 Mg at 3.00 and 3.17 Å", "Al": "7 Ga at 2.56 to 2.89 Å, 2 Al at 3.03 Å and 1 Mg at 3.24 Å"}, "lowest_mixture_of_other_formulas": [{"formula": "Mg2Ga5", "space_group": "I4/mmm", "share_of_atoms": 0.389, "formation_energy_eV_per_atom": -0.137, "structure_is_from": "the Materials Project"}, {"formula": "Ga", "share_of_atoms": 0.389}, {"formula": "Al", "share_of_atoms": 0.222}], "energy_above_that_mixture_meV_per_atom": 90}, "notes_on_the_results": {"notes": ["No moments survive from a start with parallel spins.", "Its electrons could fill whole bands, but these overlap the next by at least 1.60 eV."]}, "run_times": {"relaxation_and_ground_state": ["The learned potential PET-MAD, first guess at the structure, which DFT may not use (18 atoms): 11 s on 4 vCPUs (AMD EPYC).", "r²SCAN single point (18 atoms, 32 k-points, spin-polarised): 37 s on 4 vCPUs (Intel Xeon).", "r²SCAN single point, 3 runs (18 atoms): from 12 s (105 k-points, spin-polarised, light settings) to 28 s (288 k-points) on 16 vCPUs (Intel Xeon), summing to 55 s.", "r²SCAN relaxation, 2 runs (18 atoms): 54 s (144 k-points, 8 steps) and 60 s (288 k-points, 7 steps) on 16 vCPUs (Intel Xeon).", "r²SCAN single point with band energies (18 atoms, 144 k-points, bands at 217 k-points): 31 s on 16 vCPUs (Intel Xeon).", "Together these used 57 vCPU-minutes."]}}